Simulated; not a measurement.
{"material": "amorphous SiO₂/largely crystalline HfO₂ with an oxide layer of 50% Ag and 50% Sr, at 10.9×10¹⁴ cations/cm²", "family": "thinner and thicker dipole layers between amorphous silica and largely crystalline hafnia", "design": {"dopant": "Ag", "codopant": "Sr", "share": 50, "cations": 12}, "added_cations_1e14_per_cm2": {"Ag": 5.44, "Sr": 5.44}, "method": "Learned potentials made this structure. NEP89 quenched the two films, and PET-MAD relaxed them, and then, with every mass set to 25 u, melted the middle of the stack at 5000 K, held it at 3200 K for 4.5 ps, cooled it to 1400 K in 9 ps and then to 100 K, and relaxed it. r²SCAN at 500 eV (PAW, Γ point, dipole correction) then relaxed it for up to 12 steps, towards 0.12 eV/Å. Atoms tagged 0 stayed where the potentials put them, and those tagged 2 moved as one body. The undoped stacks' and crystalline oxides' values were calculated beforehand in the DFT code, with the same PAW files. A threshold shift is the vacuum step of a blank, which is the same stack with a layer of HfO₂, less this stack's. The blank's layer has as many cations as this one. What HSE06 adds to the blank is taken from a blank with eight. No cell was tested for whether bonds still join the silica to the hafnia.", "check_against_measurements": "At this dose the method failed its check. With La, Al and Y, mean shifts from the blank were 0.37 V off, where predicting no shift gives 0.29, though the three came out in the measured order. From the stack with no layer, which wasn't the check's zero, they were 0.20 V off. The measured values were interpolated or scaled from other doses, and the other elements and quantities are unchecked at this one. No measured shift was compared for Ag. Measured with Sr alone, in other stacks: the most negative of five caps of unknown dose (Kirsch et al., Applied Physics Letters, 2008), whose shifts were 0.25 to 0.6 V in size (Sivasubramani et al., VLSI Symposium 2007).", "limits": "There is no silicon channel, gate metal or fixed charge, and the layer was put at the interface by hand. The potentials have no explicit long-range electrostatics. PET-MAD's energies favour large dipoles more than r²SCAN's do, so it probably exaggerates differences between layers. The slab's free faces can set its gap. The melt's height is fixed by an assumed volume for each oxide, which the added thickness mostly repeats.", "note": "This is one small glass. Its step scatters from glass to glass by 0.6 to 1.2 V, depending on the layer, so only the mean of many is a prediction. A state's shares are as the DFT code divides it among the atoms, and another division would give other shares.", "zero_of_the_shifts": "The blank only adds HfO₂ to HfO₂, which should shift nothing, yet its vacuum step lies 0.41 ± 0.05 V from that of the stack with no layer, for an unknown cause. So the zero of these shifts is unsure by about that much, and those from the blank were mostly more negative than the measured ones.", "threshold_shift_of_all_cells_V": {"mean": -1.502, "standard_error": 0.084, "cells": 121, "mean_from_the_stack_with_no_layer": -1.075}, "r2SCAN": {"vacuum_step_hafnia_less_silica_eV": -0.574, "slab_gap_eV": 1.729, "highest_filled_state_shares": {"O": 0.52, "Si": 0.01, "Hf": 0.01, "Ag": 0.45, "Sr": 0.01}, "lowest_empty_state_shares": {"O": 0.34, "Si": 0.02, "Hf": 0.01, "Ag": 0.62, "Sr": 0.01}, "threshold_shift_V": -1.17, "largest_force_left_eV_per_angstrom": 0.108, "dopants": {"Ag": {"effective_coordination_number": 2.46, "oxygen_bond_angstrom": 2.222, "share_of_its_oxygens_on_Si": 0.75, "share_of_its_oxygens_on_Hf": 0.42}, "Sr": {"effective_coordination_number": 4.95, "oxygen_bond_angstrom": 2.53, "share_of_its_oxygens_on_Si": 0.4, "share_of_its_oxygens_on_Hf": 0.68}}, "Si_O_Si_bridges": 42, "oxygens_on_one_Si": 12, "O_O_bonds": 0}, "structure_from_the_learned_potentials": {"cell_angstrom": [10.5, 10.5, 30.0], "elements": "O O O O Si O O Si Si Si O O Si O O O O Si Si O O O O O Si Si O Si O O O O O Si Si Si O Si Si Si Si O O O O O O Si O O O O O O O O O O Si Si Si O O Si O O Si O O O Si O O O O O Hf O O Hf O O O O Hf O O O O O O O Hf O Hf O Hf O O Hf O O Hf Hf Hf Hf O Hf Hf O O Hf O O Hf O O O O O O Hf Hf O Hf O O O O O Hf Hf Hf O O Hf O Hf O O Hf O O O Ag Ag O O Sr Ag Sr O O O Ag O Sr O Sr Sr Ag O Sr Ag O", "tags": "101101000001100010010001011001010111111110001101100101011110111010010001211112222122122111112211122211121112211212122121211121121212222212211222111111111111111111111", "positions_angstrom": [[2.125, 6.234, 10.463], [8.428, 9.501, 7.388], [1.172, 2.66, 9.606], [1.837, 9.382, 13.852], [6.46, 1.243, 5.912], [6.434, 3.839, 11.757], [7.334, 5.438, 5.629], [0.918, 10.482, 6.426], [5.293, 10.36, 8.156], [8.407, 6.592, 6.087], [3.147, 2.494, 5.995], [8.254, 4.853, 13.316], [8.556, 7.193, 10.615], [2.041, 4.934, 5.965], [6.105, 4.55, 7.878], [6.341, 0.931, 7.504], [5.161, 10.186, 9.777], [0.314, 2.493, 8.239], [7.405, 8.448, 8.084], [3.055, 8.858, 9.195], [0.814, 1.424, 7.148], [8.409, 8.034, 5.257], [5.873, 8.886, 7.695], [4.629, 5.305, 9.956], [0.693, 5.272, 6.833], [6.01, 2.437, 11.053], [5.229, 1.668, 12.208], [3.574, 0.929, 6.04], [9.287, 2.164, 8.632], [5.112, 2.752, 9.732], [3.861, 0.274, 7.516], [4.254, 8.249, 13.843], [2.281, 0.068, 5.528], [1.534, 9.39, 9.128], [3.407, 9.502, 13.369], [0.893, 4.035, 16.212], [7.481, 6.052, 11.08], [0.817, 6.658, 9.573], [8.816, 2.23, 10.217], [4.906, 1.716, 13.821], [4.087, 9.125, 10.424], [7.872, 6.982, 7.579], [10.147, 10.115, 5.477], [5.003, 0.852, 5.242], [9.059, 7.93, 11.944], [0.662, 8.255, 9.863], [0.218, 3.897, 7.498], [7.868, 4.617, 11.784], [1.736, 1.91, 12.156], [9.927, 5.966, 6.062], [1.153, 6.205, 8.06], [4.57, 7.631, 10.837], [7.592, 0.254, 5.251], [3.395, 9.714, 11.735], [3.555, 4.084, 8.005], [8.857, 3.747, 10.818], [3.755, 5.676, 12.412], [0.083, 3.436, 14.95], [0.996, 1.543, 10.813], [6.264, 4.364, 6.247], [3.718, 6.222, 10.902], [1.437, 0.208, 10.006], [9.622, 8.123, 17.121], [4.898, 4.13, 8.919], [7.329, 1.657, 10.495], [6.743, 2.852, 5.797], [3.355, 4.049, 6.38], [9.8, 6.261, 10.005], [0.94, 9.397, 7.63], [4.732, 4.597, 5.691], [8.635, 9.6, 5.779], [7.768, 8.282, 9.669], [4.594, 9.557, 22.943], [3.438, 4.189, 21.085], [3.552, 5.537, 18.863], [0.969, 4.192, 20.432], [2.129, 0.982, 17.847], [7.362, 0.811, 24.703], [2.064, 9.556, 22.737], [0.822, 2.558, 24.325], [7.362, 7.813, 24.714], [5.024, 3.524, 17.296], [7.362, 4.306, 24.709], [4.919, 4.312, 24.751], [3.802, 4.201, 15.898], [4.919, 7.806, 24.754], [4.598, 2.56, 22.938], [8.456, 6.095, 18.999], [3.165, 0.763, 21.196], [0.83, 1.298, 19.849], [3.995, 3.025, 14.277], [3.162, 2.395, 19.022], [6.067, 2.558, 24.331], [9.841, 9.557, 22.946], [2.085, 2.511, 20.705], [0.224, 0.564, 17.391], [9.592, 7.903, 19.174], [4.92, 0.81, 24.754], [7.313, 6.066, 22.754], [6.066, 9.557, 24.335], [5.89, 1.979, 19.635], [0.284, 9.322, 19.918], [7.452, 2.726, 20.604], [0.817, 6.058, 24.328], [9.85, 4.641, 19.319], [2.13, 9.584, 20.54], [8.422, 0.936, 20.98], [3.479, 7.808, 23.222], [6.062, 6.059, 24.335], [3.896, 0.446, 13.909], [3.201, 0.574, 16.369], [8.726, 7.81, 23.236], [8.372, 9.546, 18.872], [7.312, 9.559, 22.75], [7.19, 6.249, 20.598], [4.596, 6.06, 22.935], [10.174, 4.312, 24.756], [8.631, 4.437, 21.124], [2.116, 7.811, 24.701], [8.909, 2.807, 19.16], [9.842, 6.061, 22.942], [2.316, 5.9, 20.398], [4.651, 3.759, 19.243], [4.743, 5.865, 15.621], [3.482, 4.309, 23.22], [8.562, 7.737, 21.067], [6.203, 4.473, 20.29], [2.069, 2.56, 22.737], [2.968, 7.777, 20.988], [2.116, 4.305, 24.694], [8.295, 9.665, 16.676], [3.484, 0.808, 23.22], [8.73, 4.31, 23.234], [10.175, 0.809, 24.754], [9.845, 2.562, 22.942], [0.821, 9.556, 24.327], [0.597, 6.49, 19.5], [8.732, 0.809, 23.232], [2.115, 0.806, 24.691], [5.942, 7.486, 19.818], [9.48, 0.787, 19.013], [2.066, 6.064, 22.741], [10.173, 7.806, 24.758], [7.318, 2.564, 22.748], [10.325, 5.612, 13.842], [2.601, 3.848, 12.29], [1.941, 5.235, 15.746], [10.417, 4.427, 17.421], [8.373, 2.425, 15.349], [0.429, 8.202, 15.402], [5.495, 0.974, 17.118], [2.045, 2.944, 16.638], [9.882, 1.357, 11.077], [6.158, 1.659, 14.79], [8.799, 9.391, 13.384], [8.051, 1.043, 17.399], [1.521, 1.291, 14.577], [8.96, 0.081, 14.984], [4.791, 7.544, 17.617], [5.815, 6.494, 13.558], [2.504, 6.73, 14.192], [6.435, 9.138, 16.7], [6.52, 9.743, 20.492], [0.64, 8.14, 12.542], [2.99, 9.858, 18.8]]}, "structure_after_r2SCAN": {"cell_angstrom": [10.5, 10.5, 30.0], "elements": "O O O O Si O O Si Si Si O O Si O O O O Si Si O O O O O Si Si O Si O O O O O Si Si Si O Si Si Si Si O O O O O O Si O O O O O O O O O O Si Si Si O O Si O O Si O O O Si O O O O O Hf O O Hf O O O O Hf O O O O O O O Hf O Hf O Hf O O Hf O O Hf Hf Hf Hf O Hf Hf O O Hf O O Hf O O O O O O Hf Hf O Hf O O O O O Hf Hf Hf O O Hf O Hf O O Hf O O O Ag Ag O O Sr Ag Sr O O O Ag O Sr O Sr Sr Ag O Sr Ag O", "tags": "101101000001100010010001011001010111111110001101100101011110111010010001211112222122122111112211122211121112211212122121211121121212222212211222111111111111111111111", "positions_angstrom": [[2.121, 6.229, 10.476], [8.428, 9.501, 7.388], [1.174, 2.649, 9.604], [1.936, 9.279, 13.869], [6.46, 1.243, 5.912], [6.488, 3.824, 11.771], [7.334, 5.438, 5.629], [0.918, 10.482, 6.426], [5.293, 10.36, 8.156], [8.407, 6.592, 6.087], [3.147, 2.494, 5.995], [8.337, 4.881, 13.284], [8.566, 7.176, 10.598], [2.041, 4.934, 5.965], [6.105, 4.55, 7.878], [6.341, 0.931, 7.504], [5.153, 10.176, 9.773], [0.314, 2.493, 8.239], [7.405, 8.448, 8.084], [3.059, 8.832, 9.169], [0.814, 1.424, 7.148], [8.409, 8.034, 5.257], [5.873, 8.886, 7.695], [4.624, 5.287, 9.963], [0.693, 5.272, 6.833], [6.041, 2.439, 11.047], [5.237, 1.663, 12.174], [3.574, 0.929, 6.04], [9.287, 2.164, 8.632], [5.147, 2.756, 9.723], [3.861, 0.274, 7.516], [4.402, 8.233, 13.803], [2.281, 0.068, 5.528], [1.543, 9.377, 9.123], [3.502, 9.449, 13.351], [0.975, 3.958, 16.142], [7.5, 6.026, 11.049], [0.823, 6.651, 9.573], [8.836, 2.205, 10.216], [4.962, 1.68, 13.793], [4.089, 9.093, 10.402], [7.872, 6.982, 7.579], [10.147, 10.115, 5.477], [5.003, 0.852, 5.242], [9.093, 7.894, 11.924], [0.666, 8.248, 9.858], [0.218, 3.897, 7.498], [7.922, 4.608, 11.768], [1.745, 1.884, 12.156], [9.927, 5.966, 6.062], [1.153, 6.205, 8.06], [4.578, 7.603, 10.801], [7.592, 0.254, 5.251], [3.385, 9.65, 11.721], [3.555, 4.084, 8.005], [8.903, 3.72, 10.819], [3.769, 5.661, 12.417], [0.188, 3.34, 14.873], [1.017, 1.524, 10.804], [6.264, 4.364, 6.247], [3.718, 6.203, 10.91], [1.472, 0.197, 9.996], [9.785, 8.05, 17.02], [4.898, 4.13, 8.919], [7.349, 1.643, 10.497], [6.743, 2.852, 5.797], [3.355, 4.049, 6.38], [9.806, 6.246, 9.985], [0.94, 9.397, 7.63], [4.732, 4.597, 5.691], [8.635, 9.6, 5.779], [7.777, 8.277, 9.666], [4.782, 9.504, 22.856], [3.638, 4.121, 20.986], [3.715, 5.459, 18.756], [1.168, 4.129, 20.319], [2.29, 0.912, 17.789], [7.551, 0.758, 24.616], [2.253, 9.502, 22.65], [1.011, 2.504, 24.238], [7.551, 7.76, 24.627], [5.186, 3.456, 17.224], [7.551, 4.253, 24.622], [5.108, 4.258, 24.664], [3.888, 4.141, 15.908], [5.108, 7.752, 24.667], [4.786, 2.506, 22.851], [8.631, 6.045, 18.921], [3.356, 0.701, 21.104], [1.016, 1.229, 19.765], [4.082, 2.996, 14.271], [3.352, 2.318, 18.939], [6.256, 2.505, 24.244], [10.03, 9.504, 22.859], [2.274, 2.444, 20.62], [0.393, 0.499, 17.301], [9.778, 7.841, 19.1], [5.109, 0.757, 24.667], [7.502, 6.013, 22.667], [6.255, 9.504, 24.248], [6.073, 1.924, 19.568], [0.479, 9.255, 19.831], [7.649, 2.676, 20.524], [1.006, 6.005, 24.24], [10.024, 4.591, 19.248], [2.32, 9.519, 20.468], [8.61, 0.878, 20.885], [3.668, 7.755, 23.136], [6.25, 6.006, 24.248], [3.942, 0.415, 13.859], [3.341, 0.537, 16.293], [8.915, 7.756, 23.149], [8.563, 9.484, 18.78], [7.501, 9.506, 22.663], [7.369, 6.201, 20.516], [4.785, 6.007, 22.848], [10.363, 4.258, 24.669], [8.827, 4.385, 21.036], [2.304, 7.758, 24.614], [9.095, 2.744, 19.086], [10.031, 6.008, 22.855], [2.495, 5.831, 20.302], [4.846, 3.684, 19.183], [4.797, 5.812, 15.584], [3.671, 4.256, 23.132], [8.751, 7.686, 20.971], [6.408, 4.418, 20.194], [2.258, 2.507, 22.65], [3.154, 7.71, 20.888], [2.304, 4.252, 24.607], [8.43, 9.604, 16.627], [3.673, 0.755, 23.133], [8.919, 4.257, 23.147], [10.364, 0.756, 24.667], [10.034, 2.508, 22.855], [1.01, 9.502, 24.24], [0.783, 6.423, 19.392], [8.921, 0.756, 23.144], [2.304, 0.753, 24.604], [6.113, 7.435, 19.745], [9.658, 0.735, 18.94], [2.255, 6.011, 22.654], [10.362, 7.753, 24.671], [7.506, 2.511, 22.661], [10.432, 5.563, 13.813], [2.603, 3.828, 12.368], [1.999, 5.167, 15.676], [10.469, 4.353, 17.319], [8.455, 2.389, 15.321], [0.648, 8.347, 15.437], [5.632, 0.903, 17.062], [2.137, 2.895, 16.613], [9.904, 1.318, 11.056], [6.246, 1.595, 14.72], [8.85, 9.337, 13.374], [8.188, 0.983, 17.334], [1.557, 1.204, 14.572], [9.108, 0.053, 14.943], [4.888, 7.516, 17.578], [5.896, 6.414, 13.535], [2.619, 6.711, 14.264], [6.573, 9.078, 16.648], [6.703, 9.696, 20.415], [0.679, 8.112, 12.527], [3.175, 9.772, 18.715]]}, "run_times": ["melt and quench of 2 cells with the learned potential PET-MAD, 64 runs (165 atoms): 2,866 to 7,043 s each on 4 vCPUs (AMD EPYC, Intel Xeon).", "r²SCAN relaxation, 124 runs (165 atoms): 115 to 1,288 s each on 16 vCPUs (AMD EPYC, Intel Xeon).", "HSE06 single point, 4 runs (165 atoms): 513 to 999 s each on 16 vCPUs (AMD EPYC, Intel Xeon)."]}